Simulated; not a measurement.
{"formula": "Co(PF6)2", "space_group": "P-1", "property": "band gap and magnetic moments under pressure", "method": {"name": "r²SCAN+U+rVV10 (U = 2.3 eV on Co), from cells of slightly less and more volume with the shape and atoms relaxed, at 0 K", "program": "dft", "known_error": "In our tests of r²SCAN on nine mostly stiff crystals without moments, the gap's dE/d ln V was on average 1.0 eV from the measured one and its dE/dP 7 meV per GPa, though a soft crystal's error per GPa can be many times that, and those tests say nothing of a magnet's slopes."}, "notes": ["Its molecules, chains or layers are only weakly bound to one another, so the modulus, and any slope per GPa, is rough.", "The remaining notes are on the crystal's structure and ground state.", "In our tests on five chlorides and bromides, the gap in r²SCAN with a U was up to 1.5 eV too narrow. We have tested no fluoride, whose gap may be several eV too narrow.", "r²SCAN+U+rVV10 can choose the wrong magnetic order, or give one to a crystal that really has none."], "caution": "Some of these results are doubtful; see the notes after them.", "structure": {"cell": {"a": 4.726, "b": 5.056, "c": 8.152, "alpha": 74.55, "beta": 90.04, "gamma": 62.06}, "sites": [["Co", "1a", 0, 0, 0], ["P", "2i", 0.2572, 0.5054, 0.7397], ["F", "2i", 0.0053, 0.2832, 0.421], ["F", "2i", 0.0101, 0.7138, 0.8609], ["F", "2i", 0.083, 0.2781, 0.7941], ["F", "2i", 0.4234, 0.7155, 0.7155], ["F", "2i", 0.491, 0.7263, 0.0701], ["F", "2i", 0.501, 0.7253, 0.3517]], "relaxed_in": "r²SCAN+U+rVV10 (U = 2.3 eV on Co)", "starting_structure": "a guess, made by putting other elements into a known structure and scaling its cell"}, "values": {"gap_slope_with_pressure_meV_per_GPa": -11.8, "gap_slope_with_log_volume_eV": 0.33, "least_direct_gap_slope_with_log_volume_eV": 0.12, "log_moment_slope_with_log_volume": -0.01, "hydrostatic_bulk_modulus_GPa": 28.2}, "ground_state": {"method": "r²SCAN+U+rVV10", "program": "dft", "energy_above_hull_meV_per_atom": 16, "band_gap_eV": 4.14, "magnetic_order": "antiferromagnetic", "kind_of_order_is_decided_in_this_method": false}, "notes_on_the_results": {"notes": ["With 2% less and more volume (steps of 0.02 in ln V), and the shape and atoms relaxed, in the same magnetic order, the pressure changes by +0.63 and −0.50 GPa, which is a bulk modulus of 28.2 GPa. Each 1% of volume changes a by 0.35%, b by 0.18% and c by 0.48%, and the angles too.", "The r²SCAN+U+rVV10 gap changes by −7 meV when squeezed and by +6 meV when stretched, so dE/d ln V is 0.33 eV and dE/dP is −11.8 meV per GPa.", "The least direct gap changes by −3 meV when squeezed and by +2 meV when stretched, so its dE/d ln V is 0.12 eV and its dE/dP is −4.3 meV per GPa.", "The integral of the spin density's size, which is 0.20 μB per atom, changes by +0.01% when squeezed and by −0.01% when stretched, so d ln m/d ln V is −0.01.", "A slope of under 1 eV in the volume is within the method's error, so even its sign is unsure.", "The remaining notes are on the crystal's structure and ground state.", "The magnetic order is undecided, since the lowest states are too close to rank with confidence."]}, "run_times": {"this_property": ["r²SCAN+U+rVV10 relaxation in a fixed cell, 11 runs (30 atoms, 128 k-points, spin-polarised): from 60 s (2 steps) to 3.0 min (6 steps) on 16 vCPUs (Intel Xeon), summing to 22 min.", "r²SCAN+U+rVV10 single point with band energies, 3 runs (30 atoms, 128 k-points, bands at 82 k-points, spin-polarised): 51 to 69 s each on 16 vCPUs (Intel Xeon), summing to 3.0 min.", "Together these used 6.8 vCPU-hours."]}}